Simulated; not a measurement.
{"formula": "Nd2Tc2O7", "space_group": "Fd-3m", "property": "Bader charges", "method": {"name": "r²SCAN, with Bader's analysis of the density", "program": "our DFT code", "known_error": "In our tests on ten compounds of lanthanides with 4f in the core, our DFT code's charge on the lanthanide was 0.03 to 0.08 e higher than VASP's, and no other element's differed by more."}, "notes": ["Sites are numbered by element in the order of the structure's list, and are given only where an element's atoms differ by 0.05 e or more.", "A Bader charge is not an oxidation state: in a salt it's usually smaller, and in an alloy it also counts how the atoms share the space.", "Our own script averages the atoms' charges, and gives any maximum of the density on a bond between two like atoms of a non-metal or metalloid to those atoms.", "The remaining notes are on the crystal's structure and ground state.", "Nd is calculated as trivalent, with its 4f electrons held in the core, so their moment and levels are left out. Its PAW file is pslibrary's, regenerated with an added f projector that was set by agreement with VASP.", "r²SCAN can choose the wrong magnetic order, or give one to a crystal that really has none."], "caution": "The crystal's structure or ground state is in some doubt; see the notes after the results.", "structure": {"origin_choice": 2, "cell": {"a": 10.449}, "sites": [["Nd", "16c", 0, 0, 0], ["Tc", "16d", 0.5, 0.5, 0.5], ["O", "8a", 0.125, 0.125, 0.125], ["O", "48f", 0.42, 0.125, 0.125]], "relaxed_in": "r²SCAN", "starting_structure": "a calculated one from the Materials Project"}, "values": {"mean_charges_e": {"Nd": 2.23, "Tc": 2.14, "O": -1.25}, "charges_of_unlike_sites_e": {"O1": -1.42, "O2": -1.22}, "mean_basin_volumes_Å3": {"Nd": 15.9, "Tc": 11.0, "O": 12.7}}, "ground_state": {"method": "r²SCAN", "program": "our DFT code", "energy_above_hull_meV_per_atom": 0, "magnetic_order_without_4f_moments": "antiferromagnetic"}, "notes_on_the_results": {"notes": ["The remaining notes are on the crystal's structure and ground state.", "In its magnetic order, a distortion shifts atoms by up to 0.03 Å, which is averaged out in the structure that is given.", "Without a U, the gap in r²SCAN of a compound with moments on an open d shell can be several times too narrow."]}, "run_times": {"this_property": ["Our DFT code, r²SCAN single point with Bader charges (44 atoms, 64 k-points, spin-polarised): 43 s on 16 vCPUs (AMD EPYC)."]}}